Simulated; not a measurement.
{"formula": "ScMgZnAl", "space_group": "Pmmm", "property": "orbital make-up of the electronic states", "method": {"name": "r²SCAN, with Löwdin's projections of the states", "program": "our DFT code", "known_error": "In our tests on 61 crystals, our DFT code and VASP agreed within 0.05 eV on a centre and 1 point on a share nine times in ten, but another choice of orbitals often changes a share by 10 to 60% of itself, and typically moves a centre by 0.1 eV, or by 0.3 for an early metal's d and 0.7 for a metal's p."}, "notes": ["Our DFT code projects the states on free atoms' orbitals, made orthogonal by Löwdin's method, and our own script averages over energy, so counts and shares are approximate.", "A shell's centre is the mean energy of the middle 80% of its filled states, over all its element's atoms, and its marks are the means around their 10% and 90% points. Its count includes its share of the bonds, so a formally empty shell has one too.", "In our tests against measurement (in arXiv:1505.05245 and arXiv:2007.11150), r²SCAN put the d states of Zn and Cd 1.6 to 3.2 eV too high.", "Energies are from the Fermi level, and states are counted down to −17 eV. A shell may have gaps between its marks, so its centre is a mean and needn't be a level. Weight in a distant band can pull a mark far out, and the centre too.", "Densities of states are of both spins, and are converged to about 5%, except beside narrow peaks and in dips. Those at the Fermi level are averaged over about 0.1 eV, so beside a steep edge they take in its tail.", "The rest of the states lies in shells that aren't named, such as most elements' outer s, or in no orbital, as between the atoms. Most metals' empty p shells aren't projected on, so their neighbours' counts and shares take in part of that weight.", "The d shell of Sc is wide enough to take in part of the neighbours' states, so its weight in the filled states and at the Fermi level can be too high."], "structure": {"cell": {"a": 3.698, "b": 4.421, "c": 4.495}, "sites": [["Sc", "1a", 0, 0, 0], ["Mg", "1g", 0, 0.5, 0.5], ["Zn", "1d", 0.5, 0, 0.5], ["Al", "1f", 0.5, 0.5, 0]], "relaxed_in": "r²SCAN", "starting_structure": "a calculated one from the Alexandria database"}, "values": {"filled_shells": {"Sc 3d": {"electrons_per_atom": 2.2, "centre_eV": -1.53, "lower_mark_eV": -4.5, "upper_mark_eV": -0.3}, "Zn 3d": {"electrons_per_atom": 10.0, "centre_eV": -7.32, "lower_mark_eV": -7.4, "upper_mark_eV": -7.2}, "Al 3p": {"electrons_per_atom": 3.0, "centre_eV": -2.5, "lower_mark_eV": -5.8, "upper_mark_eV": -0.7}}, "states_at_the_fermi_level_per_eV_per_atom": 0.34, "mean_states_per_eV_per_atom_in_ranges_from_the_fermi_level": {"−1.5 to 0 eV": 0.53, "−0.3 to 0 eV": 0.35, "0 to 0.3 eV": 0.35, "0 to 1.5 eV": 0.44}, "shares_at_the_fermi_level_percent": {"Sc 3d": 52, "Al 3p": 21, "Zn 3d": 1, "the rest": 26}, "states_at_the_fermi_level_per_eV_per_atom_of_its_element": {"Sc 3d": 0.7, "Zn 3d": 0.01, "Al 3p": 0.28}}, "ground_state": {"method": "r²SCAN", "program": "our DFT code", "energy_above_hull_meV_per_atom": 71, "magnetic_order": "none"}, "notes_on_the_results": {"notes": ["Within 1.5 eV of the Fermi level the density of states, per eV and atom and averaged over about 0.1 eV, is highest (0.63) at −1.20 eV. Within 1.5 eV of the Fermi level it is lowest (0.33) at −0.05 eV."]}, "run_times": {"this_property": ["Our DFT code, r²SCAN single point with density of states (4 atoms, 640 k-points, 4,050-point k-mesh for the density of states): 29 s on 4 vCPUs (AMD EPYC)."]}}